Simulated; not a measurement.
{"reaction": "AlMe2Ph → AlMe2 + Ph", "what": "Loss of Ph from dimethyl(phenyl)aluminium as a radical, in the gas", "ligands": {"Me": "methyl", "Ph": "phenyl"}, "about": "Each species is calculated as one uncharged molecule in vacuum, in its lowest form found, whatever its form in a real solid, liquid or vapour. Molecules are chosen to fill series, and some have never been made.", "series": ["Loss of Ph from MMe2Ph as a radical, in the gas", "Loss of X from AlMe2X as a radical, in the gas", "Loss of Ph from AlPhZ2 as a radical, in the gas"], "method": {"program": "Our DFT code, in Gaussian basis sets, with all electrons and scalar relativity (X2C).", "structures": "Shapes, conformers and spins were searched with the learned potential OrbMol-v2. The lowest few of each spin were then relaxed in PBE0-D3(BJ), which also gave the harmonic vibrations. That used x2c-TZVPPall on C and H, and the energies' basis on other atoms.", "energies": "Single points on those structures, each with a search for lower electronic states, in x2c-TZVPPall (quadruple zeta from K on) with added diffuse functions, and with no counterpoise correction. Open shells are unrestricted, and so is a singlet where that lowers it. Each species has the spin that is lowest in ωB97M-V, which is the main method. ωB97M(2) is a double hybrid.", "CCSD(T)": "On restricted Hartree–Fock orbitals, in x2c-TZVPPall, plus MP2's change on going to x2c-QZVPPall with added diffuse functions. Hf to Hg instead have cc-pwCVTZ-PP and cc-pwCVQZ-PP, with core potentials. The valence is correlated, with any shells just under it, and the rest is frozen. It isn't extrapolated to a complete basis.", "ωB97M-V in PySCF": "A repeat in a second code, PySCF, on the same structures, in def2-TZVPPD, which has core potentials beyond Kr and otherwise no relativity.", "thermal_terms": "An ideal gas at 1 bar, of rigid rotors with PBE0-D3(BJ)'s unscaled harmonic vibrations. The entropy of modes under about 100 cm⁻¹ is damped by Grimme's formula. Only one conformer counts, so entropies and free energies of floppy molecules are rough. All the methods share these terms, and the spin–orbit shift.", "charges_and_bond_orders": "Intrinsic charges and spin populations come from our DFT code's own form of intrinsic atomic orbitals, and bond orders are Wiberg–Mayer indices in similar orbitals.", "spin_orbit_coupling": "Only degenerate radicals' first-order lowering is counted, from their PBE0 orbitals, or for a free atom from our DFT code's built-in PBE atom."}, "check_against_measurements": "This reaction counts as unchecked, as the check had too few cases like it. On 36 measured main-group bond enthalpies (nearly all to H, halogens or alkyls, and none of them to Ga or In), ωB97M-V is off by a mean of 10 kJ/mol (3.1%), and passes the marks that were set beforehand.", "check_of_the_search": "Of 139 random reactions that were searched again, with 2.5 times the effort and other random starts, 0 of 263 species and 2 of 32 saddles came out over 4 kJ/mol lower. The largest fall in a barrier was 41 kJ/mol (13%). The reaction enthalpies moved by a mean of 0.1 kJ/mol (0.04%). That leaves out 1 whose repeat hadn't ended.", "products_less_reactants": {"enthalpy_at_298_K_kJ_per_mol": {"ωB97M-V": 403.2, "PBE0-D3(BJ)": 375.2, "r²SCAN-D4": 361.5, "ωB97M(2)": 401.1, "CCSD(T)": 394.1, "ωB97M-V in PySCF": 402.5}, "agreement": "The 6 values agree on its sign. They span 42 kJ/mol, or 10% of ωB97M-V's.", "its_parts_kJ_per_mol": {"ωB97M-V electronic energy": 413.6, "spin–orbit shift": 0.0, "PBE0-D3(BJ) zero-point energy": -10.6, "heating to 298 K": 0.2}, "PBE0-D3(BJ)_entropy_at_298_K_J_per_mol_K": 171, "ωB97M-V_Gibbs_energy_at_1_bar_kJ_per_mol": {"298 K": 352, "500 K": 315, "700 K": 279}, "D3(BJ)_dispersion's_part_of_PBE0's_value_kJ_per_mol": 10.7}, "the_broken_bond_in_PBE0-D3(BJ)": {"ligand": "Ph", "distances_Å": {"Al–C": 1.953}, "bond_order": 0.81, "relaxed_force_constant_N_per_m": 239, "ligand's_intrinsic_charge_e": -0.36, "ligand's_Bader_charge_e": -0.77, "electronic_energy_to_part_the_unrelaxed_fragments_kJ_per_mol": 404, "their_relaxation_afterwards_kJ_per_mol": {"the rest": -2, "the ligand": -17}}, "ceilings_on_the_rate": {"method": "A rough ceiling, as no path was searched: the equilibrium constant, times the rate at which the two products would rejoin if every collision of hard spheres 5 Å across did so, and at most kT/h. A barrier to rejoining, a change of spin or the need to line up makes the real rate lower, perhaps by powers of ten. It's the forward rate alone, in the high-pressure limit, so a small molecule at a reactor's pressure can be far slower, and a surface far faster. The rates aren't checked against measurements, and an error of 10 kJ/mol changes one 8-fold at 300 °C. The methods share their entropies, whose error can be tenfold too, and isn't in the spread.", "200 °C": {"log10_of_the_rate_per_s": {"ωB97M-V": -25.5, "PBE0-D3(BJ)": -22.4, "r²SCAN-D4": -20.9, "ωB97M(2)": -25.3, "CCSD(T)": -24.5}, "spread_across_methods_in_powers_of_ten": 4.6, "in_ωB97M-V": {"set_by": "the products' parting", "ΔH_kJ_per_mol": 402, "log10_of_the_prefactor_of_exp(−ΔH/RT)_per_s": 18.8}}, "300 °C": {"log10_of_the_rate_per_s": {"ωB97M-V": -17.7, "PBE0-D3(BJ)": -15.2, "r²SCAN-D4": -13.9, "ωB97M(2)": -17.6, "CCSD(T)": -16.9}, "spread_across_methods_in_powers_of_ten": 3.8, "in_ωB97M-V": {"set_by": "the products' parting", "ΔH_kJ_per_mol": 401, "log10_of_the_prefactor_of_exp(−ΔH/RT)_per_s": 18.8}}, "400 °C": {"log10_of_the_rate_per_s": {"ωB97M-V": -12.3, "PBE0-D3(BJ)": -10.1, "r²SCAN-D4": -9.0, "ωB97M(2)": -12.1, "CCSD(T)": -11.6}, "spread_across_methods_in_powers_of_ten": 3.2, "in_ωB97M-V": {"set_by": "the products' parting", "ΔH_kJ_per_mol": 399, "log10_of_the_prefactor_of_exp(−ΔH/RT)_per_s": 18.7}}}, "species": [{"species": "AlMe2Ph", "name": "dimethyl(phenyl)aluminium", "formula": "C8H11Al", "spin": "singlet", "starts_relaxed": {"by the learned potential": 24, "by DFT, until clearly higher": 1}, "in_PBE0-D3(BJ)": {"bonds_to_the_centre": [{"ligand": "Me", "count": 2, "distances_Å": {"Al–C": 1.956}, "bond_order": 0.84, "relaxed_force_constant_N_per_m": 227, "ligand's_intrinsic_charge_e": -0.38}, {"ligand": "Ph", "count": 1, "distances_Å": {"Al–C": 1.953}, "bond_order": 0.81, "relaxed_force_constant_N_per_m": 239, "ligand's_intrinsic_charge_e": -0.36}], "angles_degrees": {"C–Al–C": [118, 124]}, "centre's_charge_e": {"intrinsic": 1.13, "Bader": 2.3}, "dipole_moment_D": 0.02, "highest_filled_level_eV": -7.23, "orbital_gap_eV": 6.16, "zero_point_energy_kJ_per_mol": 423.7, "entropy_at_298_K_J_per_mol_K": 428, "strongest_harmonic_infrared_bands_[cm⁻¹,km/mol]": [[677, 79], [703, 101], [747, 191], [1121, 66], [1216, 70]], "atoms_Å": "Al 0.000 0.000 0.000; C 1.295 0.449 -1.395; H 1.528 -0.426 -2.011; H 2.236 0.833 -0.998; H 0.892 1.204 -2.078; C 0.342 0.241 1.910; H -0.372 0.944 2.351; H 0.222 -0.700 2.456; H 1.345 0.618 2.119; C -2.045 -0.927 -1.893; C -3.271 -1.443 -2.286; C -4.220 -1.772 -1.328; C -3.938 -1.584 0.017; C -2.708 -1.068 0.398; C -1.729 -0.726 -0.544; H -1.317 -0.676 -2.659; H -3.490 -1.589 -3.337; H -5.179 -2.175 -1.631; H -4.677 -1.840 0.767; H -2.507 -0.929 1.456"}}, {"species": "AlMe2", "name": "dimethylaluminium", "formula": "C2H6Al", "spin": "doublet", "⟨S²⟩_in_ωB97M-V": 0.751, "starts_relaxed": {"by the learned potential": 16, "by DFT, until clearly higher": 1}, "in_PBE0-D3(BJ)": {"bonds_to_the_centre": [{"ligand": "Me", "count": 2, "distances_Å": {"Al–C": 1.969}, "bond_order": 0.87, "relaxed_force_constant_N_per_m": 207, "ligand's_intrinsic_charge_e": -0.38}], "angles_degrees": {"C–Al–C": [118]}, "centre's_charge_e": {"intrinsic": 0.76, "Bader": 1.49}, "centre's_intrinsic_spin_population": 0.82, "dipole_moment_D": 0.43, "highest_filled_level_eV": -4.98, "orbital_gap_eV": 3.22, "zero_point_energy_kJ_per_mol": 182.5, "entropy_at_298_K_J_per_mol_K": 312, "strongest_harmonic_infrared_bands_[cm⁻¹,km/mol]": [[672, 60], [738, 74], [1185, 15], [3021, 20], [3096, 20]], "atoms_Å": "Al 0.000 0.000 0.000; C 1.318 0.238 1.444; H 0.907 0.658 2.362; H 1.767 -0.732 1.685; H 2.128 0.891 1.100; C 0.656 -0.666 -1.733; H 1.182 -1.616 -1.586; H -0.125 -0.820 -2.479; H 1.383 0.043 -2.143"}}, {"species": "Ph", "name": "phenyl radical", "formula": "C6H5", "smiles": "[c]1ccccc1", "spin": "doublet", "⟨S²⟩_in_ωB97M-V": 0.759}], "run_times": ["search over shapes, conformers and spins, with the learned potential OrbMol-v2, 3 runs (9 to 20 atoms): 17 to 79 s each on 4 vCPUs (AMD EPYC).", "PBE0-D3(BJ) relaxations and vibrations, in our DFT code (20 atoms): 130 s on 8 vCPUs (AMD EPYC).", "single points in four functionals, with PBE0's charges and bond orders, in our DFT code (20 atoms): 320 s on 8 vCPUs (Intel Xeon).", "PBE0-D3(BJ) relaxations and vibrations, in our DFT code, 2 runs (9 to 11 atoms): 28 to 30 s each on 4 vCPUs (AMD EPYC).", "single points in four functionals, with PBE0's charges and bond orders, in our DFT code, 2 runs (9 to 11 atoms): 41 to 47 s each on 4 vCPUs (AMD EPYC).", "CCSD(T) in a triple-zeta basis, and MP2 in a quadruple-zeta one, in our DFT code, 2 runs (11 to 20 atoms): 76 to 435 s each on 16 vCPUs (AMD EPYC).", "CCSD(T) in a triple-zeta basis, and MP2 in a quadruple-zeta one, in our DFT code (9 atoms): 18 s on 8 vCPUs (AMD EPYC).", "PBE0-D3(BJ) single points of the two unrelaxed fragments, in our DFT code (9 atoms): 9 s on 4 vCPUs (AMD EPYC)."]}